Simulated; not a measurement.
{"formula": "Sc2MgAu3", "space_group": "P-3m1", "property": "Bader charges", "method": {"name": "r²SCAN, with Bader's analysis of the density", "program": "our DFT code", "known_error": "In our tests on over 100 crystals, our DFT code's and VASP's mean charges of an element differed by 0.01 e in the median, and by about 0.3 e at most, in perchlorates, where our DFT code's match a calculation with all the electrons."}, "notes": ["Sites are numbered by element in the order of the structure's list, and are given only where an element's atoms differ by 0.05 e or more.", "A Bader charge is not an oxidation state: in a salt it's usually smaller, and in an alloy it also counts how the atoms share the space.", "Our own script averages the atoms' charges, and gives any maximum of the density on a bond between two like atoms of a non-metal or metalloid to those atoms.", "Electrons between the atoms, as in an electride, count as an atom's unless the density has a maximum there.", "The values leave out spin–orbit coupling."], "structure": {"cell": {"a": 4.733, "c": 11.604}, "sites": [["Sc", "1a", 0, 0, 0], ["Sc", "1b", 0, 0, 0.5], ["Sc", "2d", "1/3", "2/3", 0.1753], ["Mg", "2d", "1/3", "2/3", 0.6673], ["Au", "2c", 0, 0, 0.2483], ["Au", "2d", "1/3", "2/3", 0.4218], ["Au", "2d", "1/3", "2/3", 0.9265]], "relaxed_in": "r²SCAN", "starting_structure": "a calculated one from the Alexandria database"}, "values": {"mean_charges_e": {"Sc": 1.66, "Mg": 1.59, "Au": -1.64}, "charges_of_unlike_sites_e": {"Au1": -1.72, "Au2": -1.66, "Au3": -1.54}, "mean_basin_volumes_Å3": {"Sc": 10.8, "Mg": 6.0, "Au": 28.3}}, "ground_state": {"method": "r²SCAN", "program": "our DFT code", "energy_above_hull_meV_per_atom": 2, "magnetic_order": "none"}, "run_times": {"this_property": ["Our DFT code, r²SCAN single point with Bader charges (12 atoms, 540 k-points): 34 s on 4 vCPUs (AMD EPYC)."]}}